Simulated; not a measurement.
{"molecule": "TaOF2", "what": "How difluorooxotantalum ionises, takes up an electron and breaks into ions, in the gas", "formula": "F2OTa", "about": "Each species is calculated as one molecule in vacuum, in its lowest form found. Molecules are chosen to fill series, and some have never been made.", "series": ["The ions of MOF2, in the gas", "The ions of Ta(O)X2, in the gas", "The ions of TaOFₙ, in the gas", "Ions by the loss of O from MOF2, in the gas", "Ions by the loss of O from Ta(O)X2, in the gas", "Ions by the loss of O from TaOFₙ, in the gas", "Ions by the loss of F from MOF2, in the gas", "Ions by the loss of X from Ta(O)X2, in the gas", "Ions by the loss of F from TaOFₙ, in the gas"], "method": {"program": "PySCF 2.15.1, with density fitting. Our own code converges most of its orbitals, by direct minimisation, moves the atoms, and does some of its sums in a faster order.", "structures": "Relaxed in ωB97X-D3(BJ) and def2-TZVP (def2-SVP on C and H past 12 atoms), with core potentials beyond Kr, and with diffuse s and p functions for an anion. Differences of its forces gave the harmonic vibrations. Hirshfeld's charges and spins rest on spherical, spin-restricted Hartree–Fock atoms in their ground configurations, with fractional fillings.", "search": "A neutral's shapes, conformers and spins were searched with the learned potential OrbMol-v2, and then with DFT. Each ion was relaxed in its likely spins, first in def2-SVP, from the neutral's structure, from forms that the potential proposed and, with up to 8 atoms, from stretched and bent ones. It's the lowest form that any start reached, even if its bonds changed. Other isomers weren't searched for, and may lie lower.", "energies": "Differences of single points on those structures, with all electrons and scalar relativity (X2C), in x2c-TZVPPall with diffuse s, p and d functions (on H, x2c-TZVPall with a diffuse s). Each electronic state is the lowest found in ωB97X-D3(BJ), and the other methods start from it. Open shells are unrestricted, and so is a singlet where that was found to lower it. The main method is ωB97M-V, whose VV10 term is added after convergence, and B2GP-PLYP is a double hybrid. Each species has the spin that is lowest in ωB97M-V, unless all three other functionals put another lower. PBE0, and r²SCAN more so, tend to spread a hole or an extra electron too widely, which makes such ions too stable. An anion counts only if it holds its electron, in ωB97M-V and at its own structure, since the energy of one that doesn't depends on the basis.", "CCSD(T)": "On BHandHLYP's determinant of the same state, in x2c-QZVPPall with diffuse s to f functions (on H, x2c-TZVPPall with diffuse s and p). The empty orbitals are cut to the natural ones with fillings over about 10⁻⁴, and MP2 adds the rest. The valence is correlated, with the outer core of groups 1 to 12 and the filled d shell of groups 13 and 14. It isn't extrapolated to a complete basis.", "shared_terms": "Every method's value includes the same spin–orbit shift, from two-component X2C with Boettger's screening, in a split-valence basis, with 30% exact and 70% non-collinear Slater exchange, whose spin part is scaled where a transition metal's spin would otherwise change. In tests that scaling itself lowered a state by up to 0.14 eV (2% of an ionisation energy), and which states had it isn't recorded. The shift can also miss much of a degenerate level's lowering, which matters most in small radicals of heavy metals. Adiabatic values and thresholds are for 0 K, with the same unscaled zero-point energies. Vertical ones have none. An affinity is positive where the anion lies below the neutral.", "neutrals_whose_search_was_refined_in_PBE0-D3(BJ)_in_dft": ["TaOF2", "TaF2"]}, "checks_against_measurements": ["On 24 measured vertical ionisation energies of transition metals' compounds (d⁰ and d¹⁰ halides and oxides, metallocenes and two carbonyls), ωB97M-V is off by a mean of 0.22 eV (2.3%), which passes the limit of 5% that was set beforehand, as do its trends. It had no case like this one, so this counts as unchecked.", "On 23 measured adiabatic ionisation energies of transition metals' compounds (small oxides, carbonyls, Cp compounds and three monofluorides), ωB97M-V is off by a mean of 0.22 eV (2.9%), which passes the limit of 5% that was set beforehand, as do its trends. It had no case like this one, so this counts as unchecked.", "On 36 measured adiabatic electron affinities of transition metals' compounds (mostly oxides and carbonyls, with only two halides), ωB97M-V is off by a mean of 0.20 eV (9.8%), which passes the limit of 12% that was set beforehand, as do its trends. It had no case like this one, so this counts as unchecked.", "On 14 measured vertical detachment energies (two thirds of them of metal halides' closed-shell anions), ωB97M-V is off by a mean of 0.13 eV (2.7%), but that is too few to judge. It gave no value for 1 more. Its mean signed error is -2.0%, and its largest is 0.22 eV. Its differences between related molecules are 17% off, and 5 of the 5 that are clearly not zero have the right sign. The other methods' mean errors are PBE0-D3(BJ) 11.1% on 14, r²SCAN-D4 15.0% on 14, B2GP-PLYP-D3(BJ) 5.4% on 14, CCSD(T) 1.2% on 14.", "On 16 measured thresholds of dissociative ionisation (of halomethanes, three hydrides and three carbonyls), ωB97M-V is off by a mean of 0.25 eV (2.1%), which passes the limit of 3% that was set beforehand, as do its trends. It had no case like this one, so this counts as unchecked.", "Vertical affinities and the other thresholds have no check of their own."], "check_of_the_search": "120 of these molecules, of up to 25 atoms, were drawn at random and calculated again from other starts, with twice the search. Of 63 main-group ones, 59 kept their ionisation energies and adiabatic affinity within 0.05 eV (about 0.5% of an ionisation energy), and in 1 a value changed by over 0.2 eV or only one search found the ion. Of 57 with a transition metal, 54 kept their ionisation energies and adiabatic affinity within 0.05 eV (about 0.5% of an ionisation energy), and in none a value changed by over 0.2 eV or only one search found the ion.", "check_in_a_second_code": "Psi4 1.11 repeated ωB97M-V's single points for 56 small molecules drawn at random, from its own first guess and with no search for the electronic state. Of 99 adiabatic ionisation energies and affinities, 88 agree within 0.02 eV (about 0.2% of an ionisation energy, or 1% of an affinity), and 9 differ by over 0.1 eV. In 8 of those Psi4's total energies are the higher, as they would be if it stopped in a higher state. The median difference is 0.3 meV. ", "doubts": ["Some of these results are doubtful; see the notes after them."], "ionisation": {"vertical_ionisation_energy": {"eV": {"ωB97M-V": 9.52, "PBE0-D3(BJ)": 9.59, "r²SCAN-D4": 9.59, "B2GP-PLYP-D3(BJ)": 9.44, "CCSD(T)": 9.45}, "agreement": "They agree on its sign, and span 0.15 eV (2% of ωB97M-V's).", "of_which_eV": {"spin–orbit": 0.01}}, "adiabatic_ionisation_energy": {"eV": {"ωB97M-V": 9.01, "PBE0-D3(BJ)": 9.0, "r²SCAN-D4": 8.96, "B2GP-PLYP-D3(BJ)": 8.93, "CCSD(T)": 8.97}, "agreement": "They agree on its sign, and span 0.08 eV (1% of ωB97M-V's).", "of_which_eV": {"zero-point": 0.03, "spin–orbit": -0.04}}, "the_ion's_relaxation_from_the_neutral's_structure_in_ωB97M-V_eV": -0.5, "the_orbital_that_is_emptied_in_ωB97M-V": {"percent_on": {"Ta 5d": 58, "Ta 6s": 37}, "rms_radius_Å": 1.5, "without_that_electron_it_is_a": "singlet"}}, "attachment": {"vertical_electron_affinity": {"eV": {"ωB97M-V": 1.82, "PBE0-D3(BJ)": 1.7, "r²SCAN-D4": 1.6, "B2GP-PLYP-D3(BJ)": 1.76, "CCSD(T)": 1.84}, "agreement": "They agree on its sign, and span 0.24 eV (13% of ωB97M-V's).", "of_which_eV": {"spin–orbit": 0.01}}, "adiabatic_electron_affinity": {"eV": {"ωB97M-V": 1.84, "PBE0-D3(BJ)": 1.7, "r²SCAN-D4": 1.61, "B2GP-PLYP-D3(BJ)": 1.8, "CCSD(T)": 1.89}, "agreement": "They agree on its sign, and span 0.28 eV (15% of ωB97M-V's).", "of_which_eV": {"zero-point": 0.01, "spin–orbit": 0.0}}, "anion's_vertical_detachment_energy": {"eV": {"ωB97M-V": 1.93, "PBE0-D3(BJ)": 1.8, "r²SCAN-D4": 1.7, "B2GP-PLYP-D3(BJ)": 1.86, "CCSD(T)": 1.94}, "agreement": "They agree on its sign, and span 0.24 eV (12% of ωB97M-V's).", "of_which_eV": {"spin–orbit": 0.01}}, "the_ion's_relaxation_from_the_neutral's_structure_in_ωB97M-V_eV": -0.02, "the_extra_electron's_orbital_in_the_relaxed_anion_in_ωB97M-V": {"percent_on": {"Ta 6s": 49, "Ta 5d": 48}, "rms_radius_Å": 1.8, "without_that_electron_it_is_a": "doublet"}}, "breaking": {"a_threshold_is": "The least energy that an electron has to bring, for two parts at rest in their lowest forms. An ion can appear later than that, since no barrier or rate of breaking is calculated, and attachment happens only at the molecule's resonances, which aren't calculated either. A negative threshold means that the step gives out energy. To break a bond into neutrals or an ion pair, an electron usually has to excite the molecule first, which can take several eV more than the energy given. Only the breaks that are listed were calculated, and another, such as one within a ligand or the loss of H2 or HX, may need less.", "breaks": [{"parts": [{"species": "TaF2", "name": "tantalum difluoride", "spins": {"TaF2": "quartet", "TaF2⁺": "triplet", "TaF2⁻": "triplet"}, "in_ωB97M-V_eV": {"adiabatic ionisation energy": 7.99, "adiabatic electron affinity": 1.52}}, {"species": "O", "name": "oxygen atom", "spins": {"O": "triplet", "O⁺": "quartet", "O⁻": "doublet"}, "in_ωB97M-V_eV": {"adiabatic ionisation energy": 13.79, "adiabatic electron affinity": 1.47}}], "thresholds": [{"bond dissociation energy at 0 K": "TaOF2 → TaF2 + O", "eV": {"ωB97M-V": 7.94, "PBE0-D3(BJ)": 7.8, "r²SCAN-D4": 8.13, "B2GP-PLYP-D3(BJ)": 8.15, "CCSD(T)": 8.02}, "agreement": "They agree on its sign, and span 0.35 eV (4% of ωB97M-V's).", "of_which_eV": {"zero-point": -0.09, "spin–orbit": 0.04}}, {"dissociative ionisation": "e⁻ + TaOF2 → TaF2⁺ + O + 2 e⁻", "eV": {"ωB97M-V": 15.93, "PBE0-D3(BJ)": 15.9, "r²SCAN-D4": 16.16, "B2GP-PLYP-D3(BJ)": 16.18, "CCSD(T)": 16.13}, "agreement": "They agree on its sign, and span 0.28 eV (2% of ωB97M-V's).", "of_which_eV": {"zero-point": -0.07, "spin–orbit": -0.09}, "dissociation_energy_of_TaOF2⁺_into_these_in_ωB97M-V_eV": 6.92}, {"dissociative ionisation": "e⁻ + TaOF2 → TaF2 + O⁺ + 2 e⁻", "eV": {"ωB97M-V": 21.73, "PBE0-D3(BJ)": 21.63, "r²SCAN-D4": 21.82, "B2GP-PLYP-D3(BJ)": 21.79, "CCSD(T)": 21.52}, "agreement": "They agree on its sign, and span 0.30 eV (1% of ωB97M-V's).", "of_which_eV": {"zero-point": -0.09, "spin–orbit": 0.04}, "dissociation_energy_of_TaOF2⁺_into_these_in_ωB97M-V_eV": 12.72}, {"dissociative attachment": "e⁻ + TaOF2 → TaF2⁻ + O", "eV": {"ωB97M-V": 6.42, "PBE0-D3(BJ)": 6.59, "r²SCAN-D4": 7.06, "B2GP-PLYP-D3(BJ)": 6.76, "CCSD(T)": 6.56}, "agreement": "They agree on its sign, and span 0.64 eV (10% of ωB97M-V's).", "of_which_eV": {"zero-point": -0.09, "spin–orbit": 0.02}, "dissociation_energy_of_TaOF2⁻_into_these_in_ωB97M-V_eV": 8.26}, {"dissociative attachment": "e⁻ + TaOF2 → TaF2 + O⁻", "eV": {"ωB97M-V": 6.47, "PBE0-D3(BJ)": 6.43, "r²SCAN-D4": 6.64, "B2GP-PLYP-D3(BJ)": 6.77, "CCSD(T)": 6.62}, "agreement": "They agree on its sign, and span 0.34 eV (5% of ωB97M-V's).", "of_which_eV": {"zero-point": -0.09, "spin–orbit": 0.04}, "dissociation_energy_of_TaOF2⁻_into_these_in_ωB97M-V_eV": 8.31}, {"ion pair": "e⁻ + TaOF2 → TaF2⁺ + O⁻ + e⁻", "eV": {"ωB97M-V": 14.46, "PBE0-D3(BJ)": 14.53, "r²SCAN-D4": 14.67, "B2GP-PLYP-D3(BJ)": 14.81, "CCSD(T)": 14.73}, "agreement": "They agree on its sign, and span 0.35 eV (2% of ωB97M-V's).", "of_which_eV": {"zero-point": -0.07, "spin–orbit": -0.09}}]}, {"parts": [{"species": "TaOF", "name": "fluorooxotantalum", "spins": {"TaOF": "singlet", "TaOF⁺": "doublet", "TaOF⁻": "doublet"}, "in_ωB97M-V_eV": {"adiabatic ionisation energy": 8.23, "adiabatic electron affinity": 1.67}}, {"species": "F", "name": "fluorine atom", "spins": {"F": "doublet", "F⁺": "triplet", "F⁻": "singlet"}, "in_ωB97M-V_eV": {"adiabatic ionisation energy": 17.43, "adiabatic electron affinity": 3.34}}], "thresholds": [{"bond dissociation energy at 0 K": "TaOF2 → TaOF + F", "eV": {"ωB97M-V": 6.65, "PBE0-D3(BJ)": 6.63, "r²SCAN-D4": 6.81, "B2GP-PLYP-D3(BJ)": 6.74, "CCSD(T)": 6.64}, "agreement": "They agree on its sign, and span 0.18 eV (3% of ωB97M-V's).", "of_which_eV": {"zero-point": -0.05, "spin–orbit": -0.02}}, {"dissociative ionisation": "e⁻ + TaOF2 → TaOF⁺ + F + 2 e⁻", "eV": {"ωB97M-V": 14.88, "PBE0-D3(BJ)": 14.75, "r²SCAN-D4": 14.9, "B2GP-PLYP-D3(BJ)": 14.78, "CCSD(T)": 14.81}, "agreement": "They agree on its sign, and span 0.15 eV (1% of ωB97M-V's).", "of_which_eV": {"zero-point": -0.04, "spin–orbit": -0.01}, "dissociation_energy_of_TaOF2⁺_into_these_in_ωB97M-V_eV": 5.87}, {"dissociative ionisation": "e⁻ + TaOF2 → TaOF + F⁺ + 2 e⁻", "eV": {"ωB97M-V": 24.08, "PBE0-D3(BJ)": 24.06, "r²SCAN-D4": 24.34, "B2GP-PLYP-D3(BJ)": 24.11, "CCSD(T)": 23.97}, "agreement": "They agree on its sign, and span 0.37 eV (2% of ωB97M-V's).", "of_which_eV": {"zero-point": -0.05, "spin–orbit": -0.02}, "dissociation_energy_of_TaOF2⁺_into_these_in_ωB97M-V_eV": 15.07}, {"dissociative attachment": "e⁻ + TaOF2 → TaOF⁻ + F", "eV": {"ωB97M-V": 4.98, "PBE0-D3(BJ)": 5.04, "r²SCAN-D4": 5.25, "B2GP-PLYP-D3(BJ)": 5.08, "CCSD(T)": 4.95}, "agreement": "They agree on its sign, and span 0.30 eV (6% of ωB97M-V's).", "of_which_eV": {"zero-point": -0.07, "spin–orbit": -0.18}, "dissociation_energy_of_TaOF2⁻_into_these_in_ωB97M-V_eV": 6.82}, {"dissociative attachment": "e⁻ + TaOF2 → TaOF + F⁻", "eV": {"ωB97M-V": 3.32, "PBE0-D3(BJ)": 3.41, "r²SCAN-D4": 3.52, "B2GP-PLYP-D3(BJ)": 3.38, "CCSD(T)": 3.3}, "agreement": "They agree on its sign, and span 0.22 eV (7% of ωB97M-V's).", "of_which_eV": {"zero-point": -0.05, "spin–orbit": -0.02}, "dissociation_energy_of_TaOF2⁻_into_these_in_ωB97M-V_eV": 5.15}, {"ion pair": "e⁻ + TaOF2 → TaOF⁺ + F⁻ + e⁻", "eV": {"ωB97M-V": 11.54, "PBE0-D3(BJ)": 11.53, "r²SCAN-D4": 11.61, "B2GP-PLYP-D3(BJ)": 11.42, "CCSD(T)": 11.47}, "agreement": "They agree on its sign, and span 0.19 eV (2% of ωB97M-V's).", "of_which_eV": {"zero-point": -0.04, "spin–orbit": -0.01}}]}], "notes": ["In ωB97M-V the lowest dissociative ionisation here is e⁻ + TaOF2 → TaOF⁺ + F + 2 e⁻, at 14.88 eV. It's the lowest in the other methods too.", "In ωB97M-V the lowest dissociative attachment here is e⁻ + TaOF2 → TaOF + F⁻, at 3.32 eV. It's the lowest in the other methods too."]}, "structures": [{"species": "TaOF2", "spin": "doublet", "⟨S²⟩_in_ωB97M-V": 0.75, "in_ωB97X-D3(BJ)": {"parts": [{"part": "Ta", "count": 1, "Hirshfeld_charge_e": 0.88, "Hirshfeld_spin": 0.99}, {"part": "O", "count": 1, "distances_Å": {"Ta–O": 1.708}, "Hirshfeld_charge_e": -0.4, "Hirshfeld_spin": -0.01}, {"part": "F", "count": 2, "distances_Å": {"Ta–F": 1.888}, "Hirshfeld_charge_e": -0.24, "Hirshfeld_spin": 0.01}], "angles_degrees": {"F–Ta–F": [131], "F–Ta–O": [115]}, "zero_point_energy_eV": 0.175, "harmonic_wavenumbers_cm⁻¹": "21 164 253 664 675 1038", "atoms_Å": "Ta 0.000 0.000 0.000; O 0.388 -1.661 0.098; F -1.748 0.362 -0.616; F 1.392 1.162 0.526"}}, {"species": "TaOF2⁺", "spin": "singlet", "spins_relaxed": ["singlet", "triplet"], "starts_relaxed": {"by the learned potential": 24, "by DFT": 9}, "in_ωB97X-D3(BJ)": {"parts": [{"part": "Ta", "count": 1, "Hirshfeld_charge_e": 1.48}, {"part": "O", "count": 1, "distances_Å": {"Ta–O": 1.67}, "Hirshfeld_charge_e": -0.24}, {"part": "F", "count": 2, "distances_Å": {"Ta–F": 1.822}, "Hirshfeld_charge_e": -0.12}], "angles_degrees": {"F–Ta–F": [110], "F–Ta–O": [106]}, "zero_point_energy_eV": 0.207, "harmonic_wavenumbers_cm⁻¹": "162 242 287 760 772 1114", "atoms_Å": "Ta 0.000 0.000 0.000; O 0.007 -1.557 -0.605; F -1.405 0.075 1.158; F 1.572 0.188 0.902"}}, {"species": "TaOF2⁻", "spin": "singlet", "spins_relaxed": ["singlet", "triplet"], "starts_relaxed": {"by the learned potential": 40, "by DFT": 10}, "in_ωB97X-D3(BJ)": {"parts": [{"part": "Ta", "count": 1, "Hirshfeld_charge_e": 0.14}, {"part": "O", "count": 1, "distances_Å": {"Ta–O": 1.736}, "Hirshfeld_charge_e": -0.51}, {"part": "F", "count": 2, "distances_Å": {"Ta–F": 1.923}, "Hirshfeld_charge_e": -0.31}], "angles_degrees": {"F–Ta–F": [133], "F–Ta–O": [114]}, "zero_point_energy_eV": 0.165, "harmonic_wavenumbers_cm⁻¹": "113 143 241 595 603 971", "atoms_Å": "Ta 0.000 0.000 0.000; O 0.771 1.521 0.329; F 1.199 -1.350 -0.662; F -1.887 -0.007 0.371"}}], "notes_on_the_results": {"doubts": ["The methods disagree on the spin of TaF2: the doublet is lower in ωB97M-V, by up to 0.05 eV. The relaxed TaF2 is taken as the quartet in every method.", "The methods disagree on the spin of TaF2⁻: the singlet is lower in r²SCAN-D4, by up to 0.10 eV. The relaxed TaF2⁻ is taken as the triplet in every method.", "In ωB97M-V, TaOF is a mixture of spins (⟨S²⟩ is 0.41, against 0.00 for a pure singlet), and no energy is corrected for that."]}, "run_times": ["ωB97X-D3(BJ) relaxations of a neutral species, with its vibrations, and its single points in four functionals and with spin–orbit coupling, and its ions at that structure, its Hartree–Fock orbitals and its dipole in small fields, in PySCF, 5 runs (1 to 4 atoms): 14 to 629 s each on 4 vCPUs (AMD EPYC, Intel Xeon).", "CCSD(T) in a quadruple-zeta basis, in PySCF, 6 runs (4 atoms): 58 to 323 s each on 16 vCPUs (AMD EPYC, Intel Xeon).", "search over the ions' shapes, conformers and spins, with the learned potential OrbMol-v2, 3 runs (3 to 4 atoms): 18 to 21 s each on 4 vCPUs (AMD EPYC, Intel Xeon).", "ωB97X-D3(BJ) relaxations of a cation, with its vibrations, and its single points in four functionals and with spin–orbit coupling, in PySCF, 5 runs (1 to 4 atoms): 7 to 380 s each on 4 vCPUs (AMD EPYC).", "ωB97X-D3(BJ) relaxations of an anion, with its vibrations, and its single points in four functionals and with spin–orbit coupling, in PySCF, 5 runs (1 to 4 atoms): 10 to 685 s each on 4 vCPUs (AMD EPYC).", "CCSD(T) in a quadruple-zeta basis, in PySCF, 9 runs (3 atoms): 85 to 317 s each on 8 vCPUs (AMD EPYC, Intel Xeon).", "CCSD(T) in a quadruple-zeta basis, in PySCF, 6 runs (1 atoms): 5 to 10 s each on 4 vCPUs (AMD EPYC).", "search over shapes, conformers and spins, with the learned potential OrbMol-v2 (3 atoms): 13 s on 4 vCPUs (Intel Xeon)."]}